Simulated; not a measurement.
{"formula": "SiC", "space_group": "P6_3mc", "property": "point defect", "of": {"defect": "B on C's site", "site": ["C", "2a", 0, 0, 0.1874]}, "method": {"name": "HSE06 supercell at one k-point, with the atoms relaxed from where r²SCAN left them after a search in PBEsol, and corrected for its size, with r²SCAN's changes of energy in a larger supercell of 184 atoms", "program": "VASP 6.6.1, with our DFT code for the band gap and the permittivities, and pydefect 0.10.1 for the correction", "known_error": "Only two deep acceptors' levels were checked, which were 0.06 and 0.13 eV deeper than measured; those tests had no larger supercell and no relaxation in the hybrid."}, "notes": ["Only the nearest neighbours are listed, so longer bonds may be left out. An element's sites are numbered in the order in which the structure lists them.", "The remaining notes are on the crystal's structure and ground state.", "A crystal with this formula and space group has been made, but this one began from another, predicted structure, and needn't have the same arrangement of atoms.", "The gap in r²SCAN is typically 20 to 30% too narrow, by our tests."], "caution": "Some of these results are doubtful; see the notes after them.", "structure": {"cell": {"a": 3.078, "c": 10.076}, "sites": [["Si", "2a", 0, 0, 0], ["Si", "2b", "1/3", "2/3", 0.2501], ["C", "2a", 0, 0, 0.1874], ["C", "2b", "1/3", "2/3", 0.4381]], "relaxed_in": "r²SCAN", "starting_structure": "a calculated one from the Alexandria database"}, "values": {"host_band_gap_eV": 3.14, "stable_charges": [0, -1], "further_charges_may_be_stable": true, "transition_levels": [{"charges": "0/-1", "above_valence_band_eV": 0.63, "below_conduction_band_eV": 2.51}], "capture_of_a_carrier": {"charge_before": 0, "captures": "electron", "zero_phonon_line_eV": 2.51, "relaxation_energy_eV": 0.41, "mean_phonon_energy_meV": 87, "huang_rhys_factor": 4.7, "classical_barrier_to_nonradiative_capture_eV": 2.71, "emission_peak_if_radiative_eV": 2.1, "emission_width_at_300_K_eV": 0.46}}, "measured": ["Measured on SiC (4H, P63mc): defect level above the valence band 330 meV, or 0.33 eV (for B, acceptor, average level).", "Measured on SiC (4H, P63mc): defect level above the valence band 300 meV, or 0.3 eV (for B, acceptor, shallowest site).", "Measured on SiC (4H, P63mc): defect level above the valence band 285 meV (for B, 300 K, acceptor).", "Measured on SiC (4H, P63mc): defect level above the valence band 0.35 eV (for B, acceptor, shallow level).", "Measured on SiC (4H, P63mc): defect level above the valence band 300 meV, or 0.3 eV (for B, acceptor, shallowest level)."], "ground_state": {"method": "r²SCAN", "program": "our DFT code", "energy_above_hull_meV_per_atom": 0, "magnetic_order": "none"}, "notes_on_the_results": {"notes": ["Charges from +1 to −1 were calculated, in a supercell of 96 atoms whose images lie 10.1 Å apart. There, at one mean-value k-point, away from Γ, VASP relaxed 20 defect structures with PBEsol, and then, with r²SCAN, the best at each charge that the defect held. A relaxation stops, often at its first step in the second functional, once it is predicted to gain under 4 meV more in the first or 8 meV in the second, and that gain is counted. One that runs out of steps may have up to 50 meV left. The size correction (after Kumagai and Oba) uses a static permittivity of 9.8 to 10.4 by axis. Each of two sites of C had its own search through the charges. The numbers here are for the site C1, on which the defect costs least in r²SCAN, to within 0.05 eV, at a charge of 0.", "VASP then relaxed the perfect cell and four of the defect's structures in HSE06, on the same lattice. The perfect cell's atoms hardly moved. The valence-band top is the perfect cell's highest level, moved by r²SCAN's step from its k-point to the true top, and the gap of 3.1 eV is HSE06's by our DFT code.", "A charge of +1 isn't counted, since its last carriers may belong to the host, and stay near the defect only in so small a cell. But it may be a real state of the defect.", "With r²SCAN, VASP also relaxed the states that are stable or nearly so in a larger supercell, of 184 atoms whose images lie 13.0 Å apart, and corrected them likewise. That changed their energies by +0.07 eV at 0 and −0.01 eV at −1. HSE06 wasn't run in that cell, and its energies at those charges are given the same changes.", "As the Fermi level rises through the gap, the defect's charge seems to go from +1 to 0, then −1. (+1/0) isn't settled, and came out 0.16 eV above the valence-band top and 2.99 eV below the conduction-band bottom. (0/−1) lies 0.63 eV above the valence-band top and 2.51 eV below the conduction-band bottom.", "Counting from the valence-band top, the study from r²SCAN's energies, in the same gap, has (0/−1) at 0.86 eV.", "At a charge of −1, it has 4 Si at 1.91 Å, where C had 4 Si at 1.89 Å. At a charge of 0, with one unpaired electron, it has 4 Si at 1.92 to 1.98 Å, where C had 4 Si at 1.89 Å. At a charge of +1, it has 4 Si at 1.92 to 2.06 Å, where C had 4 Si at 1.89 Å.", "The defect's own relaxation in HSE06 gained 0.06 eV at +1, 0.03 eV at 0 and 0.00 eV at −1.", "At a charge of 0 the defect can capture an electron from the conduction-band bottom, which frees 2.51 eV. The atoms then move, by 0.8 amu^½ Å in mass-weighted distance, and give 0.41 eV to phonons, so the emission peaks at 2.10 eV. Of that relaxation, 0.10 eV is the correction for the cell's size, mostly for the ions' polarisation beyond it. The motion and its forces are only those within the cell. By the forces that set off that motion, the phonons' mean energy is 87 meV, and so the Huang–Rhys factor is 4.7. That makes the band 0.44 eV wide at half its height in the cold, and 0.46 eV at 300 K. The two states' parabolas cross 2.7 eV up, which is the classical barrier to capture without light. Any error in HSE06's gap passes into these energies. Stiff modes rule the phonons' mean energy, so the Huang–Rhys factor is a lower bound. In our one test, HSE06 put the emission of C in GaN 0.6 eV too low.", "The levels on the other site are only for information, and are from r²SCAN's energies in the first supercell, counted from HSE06's valence-band top. On C2 it costs 0.07 eV more in mid-gap, and has (0/−1) at 0.96 eV.", "HSE06 often makes so wide a gap too narrow, by a few tenths of an eV or, in the widest, by over 2 eV, so levels may lie further from one edge or both than is given, and one just inside the true gap may be missed.", "The remaining notes are on the crystal's structure and ground state.", "Another structure of this formula is level with the crystal within the error of its estimate. The estimate rests on a stored DFT result in VASP's r²SCAN, shifted by a fit to the scale of our DFT code's r²SCAN. Only the shift depends on a structure that a learned potential relaxed."]}, "run_times": {"this_property": ["Our DFT code, r²SCAN single point (8 atoms, 192 k-points): 10 s on 4 vCPUs (Intel Xeon).", "Our DFT code, HSE06 single point with band energies (8 atoms, 192 k-points, bands at 2 k-points): 10 s on 16 vCPUs (Intel Xeon).", "Our DFT code, r²SCAN single point with band energies (8 atoms, 300 k-points, bands at 4 k-points): 7 s on 4 vCPUs (Intel Xeon).", "Our DFT code, r²SCAN DFPT Γ-point phonons, permittivity and Born charges with their ground state (8 atoms, 192 k-points, 192-point k-mesh for the density and further k-points of its own for the field's response): 13 s on 16 vCPUs (Intel Xeon).", "pydefect, finite-size charge corrections, 34 runs: 2 to 7 s each on 4 vCPUs (AMD EPYC), summing to 2.0 min.", "Its runs, timed or not, include those on the perfect crystal, and the semilocal search for the defect's structures."]}}